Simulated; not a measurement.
{"formula": "C15H10CsNO4", "space_group": "P2_1", "property": "electric field gradients and quadrupole couplings", "method": {"name": "r²SCAN+rVV10", "program": "dft", "known_error": "In our tests on 74 crystals, 83 quadrupole couplings of various elements lay typically 10% from the measured ones, and within 25% four times in five, though small ones can be far off."}, "notes": ["The gradients are for atoms at rest. Vzz is the tensor's principal value of largest size. A coupling is the size of eQVzz/h, for the isotope's tabulated quadrupole moment Q (Stone, IAEA, INDC(NDS)-0833, 2021). A site's number counts its element's sites in the structure's order.", "Our tests had no ²H, and no ¹⁴N in a molecule. Where water or a CH₃, NH₃ or NH₄ group turns, a measured coupling is an average, and can be far smaller.", "The remaining notes are on the crystal's structure and ground state.", "The gap in r²SCAN+rVV10 is typically 20 to 30% too narrow, by our tests."], "caution": "Some of these results are doubtful; see the notes after them.", "values": {"sites": {"Cs": {"Vzz_1e21_V_per_m2": 3.85, "asymmetry": 0.37, "isotope": "133Cs", "quadrupole_coupling_size_MHz": 0.319, "highest_NQR_line_MHz": 0.067}, "C1": {"Vzz_1e21_V_per_m2": 3.07, "asymmetry": 0.14}, "C2": {"Vzz_1e21_V_per_m2": 3.73, "asymmetry": 0.04}, "C3": {"Vzz_1e21_V_per_m2": 3.68, "asymmetry": 0.18}, "C4": {"Vzz_1e21_V_per_m2": 1.82, "asymmetry": 0.69}, "C5": {"Vzz_1e21_V_per_m2": 3.25, "asymmetry": 0.8}, "C6": {"Vzz_1e21_V_per_m2": 3.59, "asymmetry": 0.04}, "C7": {"Vzz_1e21_V_per_m2": 2.86, "asymmetry": 0.15}, "C8": {"Vzz_1e21_V_per_m2": 2.96, "asymmetry": 0.01}, "C9": {"Vzz_1e21_V_per_m2": 3.39, "asymmetry": 0.3}, "C10": {"Vzz_1e21_V_per_m2": 0.69, "asymmetry": 0.5}, "C11": {"Vzz_1e21_V_per_m2": 3.6, "asymmetry": 0.02}, "C12": {"Vzz_1e21_V_per_m2": 2.94, "asymmetry": 0.14}, "C13": {"Vzz_1e21_V_per_m2": 3.69, "asymmetry": 0.16}, "C14": {"Vzz_1e21_V_per_m2": 1.8, "asymmetry": 0.71}, "C15": {"Vzz_1e21_V_per_m2": 3.24, "asymmetry": 0.81}, "O1": {"Vzz_1e21_V_per_m2": -15.1, "asymmetry": 0.15, "isotope": "17O", "quadrupole_coupling_size_MHz": 9.36, "highest_NQR_line_MHz": 2.79}, "O2": {"Vzz_1e21_V_per_m2": -13.2, "asymmetry": 0.45, "isotope": "17O", "quadrupole_coupling_size_MHz": 8.2, "highest_NQR_line_MHz": 2.37}, "O3": {"Vzz_1e21_V_per_m2": -13.1, "asymmetry": 0.45, "isotope": "17O", "quadrupole_coupling_size_MHz": 8.11, "highest_NQR_line_MHz": 2.35}, "O4": {"Vzz_1e21_V_per_m2": -15.0, "asymmetry": 0.18, "isotope": "17O", "quadrupole_coupling_size_MHz": 9.27, "highest_NQR_line_MHz": 2.76}, "N": {"Vzz_1e21_V_per_m2": -6.69, "asymmetry": 0.05, "Vzz_axis": "at 88° to its shortest bond (to C)", "isotope": "14N", "quadrupole_coupling_size_MHz": 3.31, "highest_NQR_line_MHz": 2.52}, "H1": {"Vzz_1e21_V_per_m2": 2.81, "asymmetry": 0.04, "isotope": "2H", "quadrupole_coupling_size_MHz": 0.194, "highest_NQR_line_MHz": 0.147}, "H2": {"Vzz_1e21_V_per_m2": 2.86, "asymmetry": 0.04, "isotope": "2H", "quadrupole_coupling_size_MHz": 0.198, "highest_NQR_line_MHz": 0.151}, "H3": {"Vzz_1e21_V_per_m2": 2.8, "asymmetry": 0.03, "isotope": "2H", "quadrupole_coupling_size_MHz": 0.194, "highest_NQR_line_MHz": 0.147}, "H4": {"Vzz_1e21_V_per_m2": 2.82, "asymmetry": 0.03, "isotope": "2H", "quadrupole_coupling_size_MHz": 0.195, "highest_NQR_line_MHz": 0.147}, "H5": {"Vzz_1e21_V_per_m2": 2.86, "asymmetry": 0.03, "isotope": "2H", "quadrupole_coupling_size_MHz": 0.198, "highest_NQR_line_MHz": 0.15}, "H6": {"Vzz_1e21_V_per_m2": 2.78, "asymmetry": 0.08, "isotope": "2H", "quadrupole_coupling_size_MHz": 0.192, "highest_NQR_line_MHz": 0.148}, "H7": {"Vzz_1e21_V_per_m2": 2.86, "asymmetry": 0.05, "isotope": "2H", "quadrupole_coupling_size_MHz": 0.198, "highest_NQR_line_MHz": 0.15}, "H8": {"Vzz_1e21_V_per_m2": 2.68, "asymmetry": 0.05, "isotope": "2H", "quadrupole_coupling_size_MHz": 0.185, "highest_NQR_line_MHz": 0.141}, "H9": {"Vzz_1e21_V_per_m2": 2.71, "asymmetry": 0.06, "isotope": "2H", "quadrupole_coupling_size_MHz": 0.187, "highest_NQR_line_MHz": 0.143}, "H10": {"Vzz_1e21_V_per_m2": 2.8, "asymmetry": 0.02, "isotope": "2H", "quadrupole_coupling_size_MHz": 0.193, "highest_NQR_line_MHz": 0.146}}}, "structure": {"cell": {"a": 8.489, "b": 6.575, "c": 11.203, "beta": 93.14}, "sites": [["Cs", "2a", 0.137, -0.0385, 0.0851], ["C", "2a", -0.0162, 0.6006, 0.388], ["C", "2a", 0.0172, 0.6098, 0.5119], ["C", "2a", 0.1022, 0.5626, 0.3117], ["C", "2a", 0.1692, 0.5778, 0.559], ["C", "2a", 0.203, 0.5812, 0.6887], ["C", "2a", 0.2476, 0.3832, 0.9175], ["C", "2a", 0.2599, 0.5394, 0.3565], ["C", "2a", 0.2928, 0.5434, 0.4823], ["C", "2a", 0.3853, 0.4933, 0.8589], ["C", "2a", 0.4377, 0.6891, 0.9199], ["C", "2a", 0.4285, 0.0099, 0.548], ["C", "2a", 0.4598, 0.0115, 0.6722], ["C", "2a", 0.3867, 0.5214, 0.2809], ["C", "2a", 0.4497, 0.5221, 0.5286], ["C", "2a", 0.4836, 0.512, 0.6581], ["O", "2a", 0.106, 0.6315, 0.7602], ["O", "2a", 0.2056, 0.4522, 0.0157], ["O", "2a", 0.1945, 0.2264, 0.8657], ["O", "2a", 0.3826, 0.9941, 0.2962], ["N", "2a", 0.3539, 0.5206, 0.7297], ["H", "2a", 0.0751, 0.14, 0.4272], ["H", "2a", 0.1348, 0.1252, 0.6498], ["H", "2a", 0.0747, 0.5507, 0.2163], ["H", "2a", 0.3486, 0.8073, 0.9051], ["H", "2a", 0.309, -0.0033, 0.5098], ["H", "2a", 0.3631, 0.0076, 0.7316], ["H", "2a", 0.4557, 0.6605, 0.0154], ["H", "2a", 0.3592, 0.5193, 0.1851], ["H", "2a", 0.4833, 0.3855, 0.8648], ["H", "2a", 0.5479, 0.7434, 0.8859]], "relaxed_in": "r²SCAN+rVV10", "starting_structure": "a measured one from the Crystallography Open Database"}, "ground_state": {"method": "r²SCAN+rVV10", "program": "dft", "energy_above_hull_meV_per_atom": 161, "magnetic_order": "none"}, "notes_on_the_results": {"notes": ["Among the atoms of N, Vzz lies along 2 different directions.", "By Löwdin's projections, N's p orbital along the axis of Vzz holds 1.52 electrons, and the two across it 1.19 each on average. These counts move charge from anions to cations, so they compare only between sites with like neighbours, and to about 0.03 electron. In our tests such counts followed large changes of a gradient, but not always those of about 10%.", "Where the asymmetry is near 1, Vzz's sign and axis say little.", "The remaining notes are on the crystal's structure and ground state.", "The crystal's relaxation moved far from the starting structure.", "Its volume ends 6% smaller and its cell's a ends 6% shorter than in the measured structure from which it began. The calculation leaves out thermal and zero-point expansion."]}, "run_times": {"this_property": ["r²SCAN+rVV10 single point with electric field gradients (62 atoms, 72 k-points): 34 s on 16 vCPUs (AMD EPYC).", "r²SCAN+rVV10 single point (62 atoms, 72 k-points): 63 s on 16 vCPUs (AMD EPYC).", "Together these used 26 vCPU-minutes."]}}